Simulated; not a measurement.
{"material": "amorphous Sb₃₄Te₃₆S₃₀", "family": "selector and phase-change alloys", "design": {"base": "Sb", "second": "S", "second_percent": 30, "third": "Te", "third_percent": 36, "fourth": null, "fourth_percent": 0}, "nominal_atomic_percent": {"S": 30.0, "Sb": 34.0, "Te": 36.0}, "method": "One cell of this glass, which learned potentials quenched from the melt and DFT then relaxed. One cell's values scatter about the glass's. The melts were cooled under a load, which was chosen to bring six trial glasses near their measured densities. So fast a quench leaves more disorder than a real glass has, and the composition may really crystallise or unmix. VASP then calculated the cells in r²SCAN+rVV10 at one k-point, without spin. A cell counts as relaxed if no force is over 0.15 eV/Å. A learned potential proposes how the ions follow a strain or a field, and directions in which it slides are pinned. That can leave one cell's modulus a fifth too high. The moduli are Voigt's averages, an upper bound. Neighbours are counted within 0.4 Å of the sum of their covalent radii but not across four-membered rings, and their means are over the atoms. The mean bond length averages each kind of bond's median. The formation energy is from the elements' crystals and molecules, whose runs had their own cutoff and k-meshes, with no correction. The electrons' responses are plain r²SCAN's. The spectrum is of independent electrons on a finer mesh, with the empty bands raised by HSE06's shift. Tauc's line is fitted where α is 100,000 to 400,000 per cm. The index is at 1550 nm, from that spectrum alone. The index leaves out the defects' absorption, below the Tauc gap or under 0.25 eV in r²SCAN. A nearly gapless cell's index can be a fifth from the others'.", "check_against_measurements": {"summary": "Against measurements on chalcogenide films and glasses, this method's mean error, and its root-mean-square error in a change, were: density 3% low and 4% (32 cases, and 1 with no value); Young's modulus 14% low and 20% (32 cases); index 7% high and 11% (18 cases); dielectric constant κ 4% high and 24% (8 cases, and 2 with no value); Tauc gap 22% low and 29% (27 cases). Over amorphous materials of all sorts, they were 1% high and 2% for 50 bond lengths, and 1% high and 13% for 53 coordination numbers. Between like materials the Tauc gap did no better than predicting no change. There were too few cases to judge dielectric constant κ. No formation energy or thermal conductivity was compared.", "properties": {"density": {"bar": "met", "least_change_taken_as_resolved": "10%"}, "Young's modulus": {"bar": "missed, with an error in a change of 20%, against a bar of 13% and 44% for predicting no change", "least_change_taken_as_resolved": "22%"}, "refractive index": {"bar": "missed, with an error in a change of 11%, against a bar of 3.5% and 22% for predicting no change", "least_change_taken_as_resolved": "13%"}, "mean bond length": {"bar": "missed, with an error in a change of 2.7% among films, against a bar of 2% and 22% for predicting no change", "least_change_taken_as_resolved": "4%"}, "mean coordination number": {"bar": "missed, with an error in a change of 13% (15% among films), against a bar of 10% and 69% for predicting no change", "least_change_taken_as_resolved": "17%"}}, "failed": {"Tauc gap, between like materials": "an error in a change of 29%, against a bar of 9% and 24% for predicting no change"}}, "atoms_in_the_cell": {"S": 30, "Sb": 34, "Te": 36}, "density_g_per_cm3": 4.99, "youngs_modulus_gpa": 18.7, "mean_coordination": 2.56, "mean_bond_length_angstrom": 2.701, "formation_energy_ev_per_atom": -0.08, "bulk_modulus_gpa": 14.764, "shear_modulus_gpa": 7.254, "failures": [], "structure_from_the_learned_potential": {"cubic_cell_side_angstrom": 14.605, "positions_angstrom": {"S": [[3.894, 6.677, 3.418], [1.098, 14.221, 7.655], [11.218, 14.321, 0.561], [5.169, 3.125, 3.938], [6.819, 9.735, 14.043], [11.188, 6.477, 5.99], [10.575, 12.943, 5.568], [1.418, 7.619, 10.986], [10.228, 7.022, 2.768], [13.582, 7.238, 7.852], [14.117, 12.986, 10.811], [12.134, 6.459, 11.137], [0.457, 4.717, 9.683], [6.997, 7.159, 2.337], [11.858, 9.703, 4.659], [11.936, 6.912, 14.559], [7.607, 11.96, 11.362], [7.145, 14.326, 4.518], [4.367, 0.08, 8.196], [14.542, 13.705, 14.131], [9.826, 9.089, 11.578], [5.54, 9.503, 4.787], [4.803, 9.77, 11.221], [8.551, 6.323, 13.979], [4.194, 2.657, 0.43], [7.241, 11.793, 7.134], [11.795, 10.038, 1.043], [0.482, 8.303, 1.017], [11.692, 1.448, 3.617], [7.937, 5.133, 5.049]], "Sb": [[7.057, 1.287, 13.787], [1.272, 11.259, 6.21], [12.493, 14.505, 5.384], [13.447, 0.34, 1.395], [4.87, 8.392, 1.911], [2.53, 13.608, 9.519], [1.156, 10.04, 11.118], [11.943, 8.81, 10.302], [11.031, 11.387, 3.013], [12.801, 8.029, 2.14], [1.733, 2.536, 0.502], [9.223, 11.758, 13.173], [6.282, 8.052, 12.242], [7.431, 2.623, 4.82], [1.315, 6.79, 8.41], [12.774, 5.066, 8.702], [6.666, 5.203, 0.377], [13.089, 13.308, 8.604], [9.772, 0.074, 2.56], [5.235, 11.839, 5.757], [10.283, 4.791, 4.517], [3.887, 7.841, 5.577], [6.471, 0.039, 9.509], [8.289, 9.131, 9.637], [13.761, 0.564, 11.998], [9.77, 8.388, 5.005], [13.943, 6.83, 12.883], [0.67, 10.77, 1.079], [8.406, 13.947, 6.517], [5.604, 11.557, 12.804], [11.793, 4.484, 0.587], [8.838, 8.333, 1.133], [0.688, 2.205, 8.521], [5.284, 1.371, 2.27]], "Te": [[13.32, 3.724, 13.059], [8.305, 10.597, 3.129], [1.147, 8.608, 5.178], [7.693, 13.366, 0.404], [13.371, 9.825, 12.636], [4.831, 12.063, 1.866], [6.703, 2.597, 8.291], [12.49, 1.652, 9.516], [5.076, 0.42, 11.938], [4.364, 6.754, 14.059], [2.658, 13.397, 0.595], [6.951, 4.221, 12.171], [4.446, 3.818, 11.075], [13.913, 4.861, 2.549], [9.207, 1.665, 12.059], [1.78, 1.437, 11.157], [14.005, 10.565, 8.17], [4.517, 6.348, 9.86], [1.353, 2.242, 3.297], [6.456, 6.134, 7.854], [1.6, 4.885, 5.971], [10.235, 9.838, 7.732], [2.967, 0.009, 3.255], [10.736, 13.885, 11.902], [3.541, 10.785, 7.857], [1.441, 5.322, 0.862], [10.492, 2.373, 6.296], [2.731, 10.579, 3.087], [8.753, 6.376, 9.315], [2.605, 10.517, 13.642], [13.678, 3.648, 6.189], [3.221, 2.973, 7.143], [10.396, 12.412, 9.438], [8.617, 2.639, 2.105], [9.42, 2.732, 8.817], [14.023, 12.979, 3.465]]}}, "structure_relaxed_by_dft": {"cubic_cell_side_angstrom": 14.776, "positions_angstrom": {"S": [[4.264, 6.842, 3.746], [1.04, 14.599, 7.899], [11.573, 0.152, 0.662], [5.358, 3.029, 3.941], [7.18, 9.377, 14.118], [10.736, 6.353, 7.01], [10.798, 13.015, 5.638], [1.039, 8.298, 10.573], [10.664, 6.895, 2.782], [13.84, 7.388, 7.404], [14.347, 13.415, 10.93], [12.089, 6.948, 10.705], [0.497, 5.128, 9.758], [7.349, 6.919, 2.406], [12.032, 9.755, 4.549], [12.01, 7.07, 14.424], [7.598, 12.075, 11.873], [7.431, 14.422, 4.545], [4.262, 0.055, 8.62], [14.717, 14.174, 14.387], [9.657, 9.233, 11.408], [5.497, 9.998, 4.817], [5.058, 9.286, 11.298], [8.742, 6.017, 14.207], [4.268, 2.558, 0.594], [7.163, 12.12, 7.337], [12.001, 10.231, 0.888], [0.494, 8.43, 0.314], [12.015, 1.408, 3.976], [8.099, 5.077, 5.269]], "Sb": [[7.446, 0.902, 14.06], [1.416, 11.516, 6.235], [12.81, 14.421, 5.459], [13.811, 0.396, 1.642], [5.241, 8.295, 1.997], [2.224, 13.988, 9.953], [0.58, 10.85, 10.54], [11.643, 9.541, 9.934], [11.236, 11.456, 2.94], [13.09, 8.112, 1.68], [1.844, 2.648, 1.109], [9.185, 11.29, 13.558], [6.332, 7.363, 12.225], [7.62, 2.624, 4.846], [1.317, 6.946, 8.226], [12.694, 5.523, 8.493], [6.842, 4.939, 0.53], [13.392, 13.894, 8.729], [10.131, 0.122, 2.704], [5.115, 12.183, 6.046], [10.506, 4.748, 5.2], [3.986, 8.291, 5.739], [6.323, 14.36, 9.886], [7.961, 9.799, 9.597], [13.748, 1.252, 12.324], [9.892, 8.479, 4.707], [14.029, 7.423, 12.204], [0.711, 10.871, 0.598], [8.616, 14.129, 6.582], [5.637, 10.986, 13.043], [12.089, 4.62, 0.194], [9.17, 7.945, 1.046], [0.821, 2.772, 8.788], [5.429, 1.232, 2.312]], "Te": [[14.12, 4.061, 13.142], [8.519, 10.442, 3.154], [1.245, 8.939, 5.053], [8.161, 13.267, 0.711], [13.298, 10.259, 12.431], [4.878, 12.184, 1.452], [6.712, 2.018, 8.442], [12.884, 2.069, 9.689], [5.161, 0.22, 12.43], [4.408, 6.473, 14.641], [2.532, 13.628, 0.316], [7.159, 3.866, 12.418], [4.573, 3.362, 11.606], [13.808, 4.804, 2.5], [9.432, 0.969, 12.054], [1.73, 1.557, 11.652], [13.909, 11.038, 7.814], [4.194, 5.979, 10.569], [1.739, 2.022, 3.872], [5.8, 5.87, 8.29], [1.598, 5.078, 5.774], [9.901, 10.033, 7.575], [3.154, 14.515, 3.259], [11.028, 13.459, 12.429], [3.54, 10.876, 8.077], [1.537, 5.408, 1.475], [10.575, 2.204, 6.725], [2.862, 10.54, 2.531], [8.021, 6.918, 9.689], [2.291, 11.512, 13.076], [14.038, 3.578, 6.383], [3.481, 3.716, 7.216], [10.677, 12.48, 9.785], [8.998, 2.687, 2.273], [9.173, 3.116, 8.934], [14.167, 12.846, 3.468]]}}, "run_times": ["melt and quench on a learned NEP in LAMMPS, and an anneal on PET-MAD-S 1.6, 6 runs (100 atoms): 903 to 1,024 s each on 4 vCPUs (AMD EPYC).", "r²SCAN+rVV10 relaxation in VASP, 6 runs (100 atoms): 1,187 to 2,370 s each on 16 vCPUs (AMD EPYC, Intel Xeon).", "r²SCAN response to a field in VASP, with no result: 3,949 s on 16 vCPUs (Intel Xeon).", "r²SCAN+rVV10 elastic constants in VASP, 6 runs (100 atoms): 1,019 to 1,588 s each on 16 vCPUs (AMD EPYC, Intel Xeon).", "HSE06 levels in VASP, 4 runs (100 atoms): 169 to 286 s each on 16 vCPUs (AMD EPYC).", "r²SCAN optical spectrum in VASP, 4 runs (100 atoms): 655 to 987 s each on 16 vCPUs (AMD EPYC).", "r²SCAN response to a field in VASP, 3 runs (100 atoms): 1,729 to 3,019 s each on 16 vCPUs (AMD EPYC, Intel Xeon).", "r²SCAN+rVV10 force constants in VASP, 3 runs (100 atoms): 792 to 1,407 s each on 16 vCPUs (AMD EPYC)."]}